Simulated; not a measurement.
{"formula": "Ba2AlSnTe5", "space_group": "Cmc2_1", "property": "plasma frequency and Fermi velocity", "method": {"name": "r²SCAN+rVV10", "program": "The DFT code and BoltzTraP2 26.3.1", "known_error": "In our tests on 28 metals, its plasma frequencies missed the measured ones by 13% in the median and were mostly too high, most of all in the magnets Fe and FeSn, at 1.7 and 2.6 times the measured."}, "notes": ["BoltzTraP2 interpolated the bands from 1104 irreducible k-points. The sums over the Fermi surface are at 300 K, without spin–orbit coupling. The plasma frequency is Drude's, unscreened. All electrons are taken to have one mean free path λ, which isn't calculated. Correlations that make electrons heavier are left out."], "values": {"plasma_frequency_eV": 1.61, "rms_fermi_velocity_1e5_m_per_s": 3.28, "resistivity_times_mean_free_path_1e-16_ohm_m2": 66.4, "lowest_plasma_frequency_eV": 0.65, "highest_plasma_frequency_eV": 2.01, "resistivity_times_mean_free_path_along_best_axis_1e-16_ohm_m2": 41.3, "resistivity_times_mean_free_path_along_worst_axis_1e-16_ohm_m2": 339}, "structure": {"cell": {"a": 4.519, "b": 20.685, "c": 13.567}, "sites": [["Ba", "4a", 0, 0.1114, 0], ["Ba", "4a", 0, 0.1232, 0.3781], ["Al", "4a", 0, 0.4311, 0.2409], ["Sn", "4a", 0, 0.2194, 0.6578], ["Te", "4a", 0, 0.0504, 0.6347], ["Te", "4a", 0, 0.2798, 0.0102], ["Te", "4a", 0, 0.3102, 0.3109], ["Te", "4a", 0, 0.3567, 0.6866], ["Te", "4a", 0, 0.498, 0.4019]], "relaxed_in": "r²SCAN+rVV10", "starting_structure": "a calculated one from the Alexandria database"}, "ground_state": {"method": "r²SCAN+rVV10", "program": "dft", "energy_above_hull_meV_per_atom": 36, "magnetic_order": "none"}, "notes_on_the_results": {"notes": ["The plasma frequency is 2.01 eV along c, 1.82 along a and 0.65 along b, with a root mean square of 1.61. On their own k-mesh, these sums have 0.32 states per eV and atom at the Fermi level.", "The resistivity times λ is 41.3 × 10⁻¹⁶ Ω m² along c, 55.4 along a and 339 along b, with a harmonic mean of 66.4."]}, "run_times": {"this_property": ["r²SCAN+rVV10 single point with band energies, 9 runs (18 atoms, 80 k-points): from 27 s (bands at 28 k-points) to 8.0 min (bands at 1,104 k-points) on 16 vCPUs (Intel Xeon), summing to 23 min.", "BoltzTraP2, band interpolation and Boltzmann transport, 5 runs (18 atoms, 2 bands): from 2 s (88 irreducible k-points) to 6 s (1,104 irreducible k-points) on 4 vCPUs (Intel Xeon), summing to 17 s.", "Together these used 6.1 vCPU-hours."]}}